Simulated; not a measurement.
{"formula": "RbBaUSe4", "space_group": "I4mm", "property": "electric field gradients and quadrupole couplings", "method": {"name": "r²SCAN+rVV10", "program": "dft", "known_error": "In our tests on 74 crystals, none a known magnet or with a U, 83 quadrupole couplings lay typically 10% from the measured ones, but small ones can be far off, and in four salts with nearly degenerate d orbitals Fe's Mössbauer splittings were mostly 1.6 to 3 times too large."}, "notes": ["The gradients are for atoms at rest. Vzz is the tensor's principal value of largest size. A coupling is the size of eQVzz/h, for the isotope's tabulated quadrupole moment Q (Stone, IAEA, INDC(NDS)-0833, 2021). A site's number counts its element's sites in the structure's order.", "Spin–orbit coupling is left out, which can move the gradients at and beside U. In our tests it moved some heavy elements' by next to nothing, and Bi's in Bi₂Se₃ by over half.", "The gradients are those of the magnetic state, whose order, uneven filling of the orbitals or slight distortion can give a site a gradient or an asymmetry that the structure's symmetry forbids. Where it makes a site's atoms differ, the largest is given. An NQR line leaves out the hyperfine field of that order, which would split it.", "The remaining notes are on the crystal's structure and ground state.", "A partly filled 5f shell has several states in r²SCAN, and a calculation can end in one that is up to 0.1 eV per atom above the lowest, with another gap and another ranking of the magnetic orders.", "The ground state's moments on uranium are the spins alone, without the orbital moments that spin–orbit coupling brings. The real moments on uranium, and their order, may be quite different, or they may vanish.", "r²SCAN puts the filled 5f levels of uranium too high and the empty ones too low, so the real gap may be much wider than r²SCAN's.", "With spin–orbit coupling a gap in r²SCAN+rVV10 is usually too narrow, so it needn't be nearer the real one than the gap without.", "r²SCAN+rVV10 can choose the wrong magnetic order, or give one to a crystal that really has none."], "structure": {"cell": {"a": 5.409, "c": 16.51}, "sites": [["Rb", "2a", 0, 0, 0], ["Ba", "2a", 0, 0, 0.281], ["U", "2a", 0, 0, 0.6383], ["Se", "2a", 0, 0, 0.4773], ["Se", "2a", 0, 0, 0.802], ["Se", "4b", 0, 0.5, 0.1471]], "relaxed_in": "r²SCAN+rVV10", "starting_structure": "a calculated one from the Alexandria database"}, "values": {"sites": {"Rb": {"Vzz_1e21_V_per_m2": -0.95, "asymmetry": 0.0, "Vzz_axis": "along c (towards a neighbouring Se)", "isotope": "87Rb", "quadrupole_coupling_size_MHz": 3.06, "highest_NQR_line_MHz": 1.53}, "Ba": {"Vzz_1e21_V_per_m2": -4.93, "asymmetry": 0.0, "isotope": "137Ba", "quadrupole_coupling_size_MHz": 28.1, "highest_NQR_line_MHz": 14.1}, "U": {"Vzz_1e21_V_per_m2": null}, "Se1": {"Vzz_1e21_V_per_m2": -2.19, "asymmetry": 0.0}, "Se2": {"Vzz_1e21_V_per_m2": -4.37, "asymmetry": 0.0}, "Se3": {"Vzz_1e21_V_per_m2": 4.68, "asymmetry": 0.43}}}, "ground_state": {"method": "r²SCAN+rVV10", "program": "dft", "energy_above_hull_meV_per_atom": 39, "magnetic_order": "antiferromagnetic"}, "notes_on_the_results": {"notes": ["In 10²¹ V/m², Vzz comes out as −17.9 (asymmetry 0.00) at U. That isn't given as a value, since the f shell may be partly filled, and this calculation can't be relied on for which of its orbitals are filled."]}, "run_times": {"this_property": ["r²SCAN+rVV10 single point with electric field gradients (14 atoms, 128 k-points, spin-polarised): 95 s on 16 vCPUs (Intel Xeon)."]}}